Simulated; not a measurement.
{"formula": "CaCoFeF6", "space_group": "P4_2nm", "property": "lattice thermal conductivity", "of": {"temperature_K": 600}, "method": {"name": "the phonons' Boltzmann equation with three-phonon, four-phonon and isotope scattering but none by spins, and wave-like tunnelling between branches, on forces from r²SCAN+U", "program": "The DFT code, phono3py 4.13 and FourPhonon 1.3, with our own scripts for the force constants", "known_error": "In our tests near 300 K, some in PBEsol, crystals that were too anharmonic for this method or had imaginary modes came out at 0.3 to 4 times the measured value."}, "notes": ["The crystal is taken as perfectly ordered, and any mixing of its elements on one kind of site, as in a solid solution, would usually lower the conductivity, and greatly if their masses differ widely.", "The forces are those of the ferrimagnetic state that was calculated, at 0 K. Heat that the spins carry is left out, and so is their scattering of phonons. That scattering would lower the lattice's part, above all where the spins are disordered. In our test at 300 K, MnF₂, MnO and MnTe, and NiO and Fe₂O₃ with a U, came out at 0.7 to 1.4 times their measured conductivities, but Cr₂O₃ at 3.4 times.", "An element's sites are numbered in the order in which the structure lists them.", "Wavevectors q are in the reciprocal axes of the conventional cell.", "The remaining notes are on the crystal's structure and ground state.", "In our tests on five chlorides and bromides, the gap in r²SCAN with a U was up to 1.5 eV too narrow. We have tested no fluoride, whose gap may be several eV too narrow.", "r²SCAN+U can choose the wrong magnetic order, or give one to a crystal that really has none."], "caution": "Some of these results are doubtful; see the notes after them.", "structure": {"cell": {"a": 4.874, "c": 9.98}, "sites": [["Ca", "2a", 0, 0, 0], ["Co", "2a", 0, 0, 0.3327], ["Fe", "2a", 0, 0, 0.6671], ["F", "4c", 0.1811, 0.1811, 0.4968], ["F", "4c", 0.2054, 0.2054, 0.1775], ["F", "4c", 0.2071, 0.2071, 0.8261]], "relaxed_in": "r²SCAN+U (U = 2.3 eV on Co and 2.5 eV on Fe)", "starting_structure": "a calculated one from the Alexandria database"}, "values": {"conductivity_W_per_m_K": null}, "ground_state": {"method": "r²SCAN+U", "program": "dft", "energy_above_hull_meV_per_atom": 41, "magnetic_order": "ferrimagnetic"}, "notes_on_the_results": {"notes": ["The conductivity isn't settled, since in displacements as large as thermal motion's at 600 K the cubic forces are 33.5% of the harmonic ones, and we trust force constants of the lattice at rest only up to 30%. The fitted force constants give no imaginary phonon.", "Its phonons' widths are on average 11.9% of their frequencies, where we trust this perturbation theory only up to 8%. Without four-phonon scattering, whose calculated rates are unsure once they are so high, the mean width would be 6.8%. The solution itself came to 1.94 W/(m K), as a mean over directions. That and the figures below may be far off, and count as no values. In our tests, crystals that were too anharmonic mostly came out at 0.4 to 0.9 times their measured conductivities, but CuI at 4 times. The force constants were fitted to the forces in 78 randomly displaced supercells, with Born charges found by perturbation theory with PBEsol+U, on the crystal as relaxed in that, with a U of 3.32 eV on Co and 3.5 eV on Fe.", "By direction, the solution came to 1.74 W/(m K) in the plane of a and b, and 2.34 along c.", "The heat capacity is 3.03 MJ/(m³ K). In displacements as large as classical thermal motion's, the cubic forces are 33% of the harmonic ones. The strongest bonds set that figure, which says little of a loosely held atom. Over all the modes, most of which carry little heat, the phonons' widths are on average 11.9% of their frequencies, and would be 6.8% without four-phonon scattering. Four-phonon collisions make 31% of the scattering of those that carry the heat.", "Half of the heat is carried by phonons below 65 cm⁻¹, and nine tenths below 234, in a spectrum that reaches 521. Half is carried by free paths of over 3.1 nm, in modes that hold 1.1% of the heat capacity. Half is carried by phonons that are faster than 2.7 km/s, and half by those that live longer than 1.00 ps. These medians follow whichever modes still carry the heat, so more scattering can raise them.", "By frequency, in steps of 50 cm⁻¹ from zero, the shares of the heat are 40, 25, 12, 10, 6 and 4%, with 4% above 300. By branch, counted from the lowest at each wavevector, the first 6 carry 25, 17, 4, 11, 3 and 2%, and the other 48 together 38%.", "These are the 8 modes with the largest shares of the heat on this mesh of 405 wavevectors, each with its number of equivalent wavevectors, its frequency, speed and lifetime, and their joint share: branch 4 at q = (0, 0, 1/5), ×2, 44 cm⁻¹, 6.6 km/s, 8.2 ps, 4.7%; branch 1 at q = (1/9, 0, 1/5), ×8, 27 cm⁻¹, 2.6 km/s, 11 ps, 3.9%; branch 1 at q = (1/9, 0, 0), ×4, 20 cm⁻¹, 2.6 km/s, 17 ps, 3.8%; branch 4 at q = (1/9, 0, 1/5), ×8, 59 cm⁻¹, 5.8 km/s, 1.9 ps, 3.4%; branch 2 at q = (1/9, 0, 1/5), ×8, 38 cm⁻¹, 3.9 km/s, 4.2 ps, 3.3%; branch 2 at q = (1/9, 0, 0), ×4, 35 cm⁻¹, 4.3 km/s, 4.8 ps, 2.9%; branch 2 at q = (1/9, 1/9, 1/5), ×8, 42 cm⁻¹, 3.4 km/s, 5.5 ps, 2.9%; branch 1 at q = (2/9, 1/9, 1/5), ×16, 43 cm⁻¹, 3.2 km/s, 3.1 ps, 2.5%. The modes nearest Γ also stand for the longer waves that the mesh misses, so their shares, and those of the lowest frequencies, depend on the mesh. The four-phonon rates are sampled at random, so the lifetime and share of a mode that is scattered mostly that way can be far off.", "It would be 35% higher without four-phonon scattering, the same with one isotope of each element, and the same by relaxation times, which treat every collision as resisting the flow. Tunnelling between modes gives 46% of it, or 0.89 W/(m K), which is left out of the shares of the heat above. Our own correction for the longest sound waves, which phono3py's mesh samples poorly, gives 7% of the conductivity. In grains of 100 nm, whose walls scatter every phonon, it is 1.83 W/(m K), or 94% as much. That includes 0.89 W/(m K) of tunnelling, which was calculated again with the walls' scattering added to the modes' widths. Of the heat in those grains, tunnelling aside, half is carried below 74 cm⁻¹ and nine tenths below 244, and the lowest three branches carry 43%. With tunnelling, the conductivity within such a grain is 1.65 W/(m K) along a, 1.65 along b and 2.18 along c. Tunnelling isn't calculated again for the mean values without four-phonon scattering and with one isotope of each element, but is held at 0.89 W/(m K).", "By the fitted force constants, the lowest optical mode at Γ is 37 cm⁻¹, moving the atoms mostly perpendicular to c, with 100% of its kinetic energy on F (45% on F1 and 30% on F3); and the lowest mode of the waves that double the cell, at Z, is 40 cm⁻¹, moving the atoms mostly perpendicular to c, with 39% of its kinetic energy on F (16% on F2 and 16% on F3), 22% on Ca, 20% on Co and 19% on Fe. Under 40 cm⁻¹ the fit can be off by tens of cm⁻¹, and can hide a weak instability. A mode can be low because its atoms are heavy, so these shares needn't show which atom is held most loosely.", "At 600 K its phonons are strongly damped. Heat then also shifts their frequencies, which is left out, and can change the value by a third or more.", "A separate calculation of its harmonic spectrum, by frozen waves, found no imaginary mode at its own wavevectors."]}, "run_times": {"this_property": ["Drawing of randomly displaced supercells: 2 s on 4 vCPUs (AMD EPYC).", "r²SCAN+U single point, 82 runs (spin-polarised): from 28 s (54 atoms, 2×2×2 k-mesh) to 6.9 min (90 atoms, 6 k-points) on 16 vCPUs, summing to 3.5 h.", "PBEsol+U single point, 5 runs (18 atoms, spin-polarised): from 13 s (32 k-points, light settings) to 49 s (192 k-points) on 4 vCPUs (Intel Xeon), summing to 2.2 min.", "PBEsol+U search for the lowest filling of the orbitals, 2 runs (18 atoms, 18 k-points, spin-polarised, light settings): 18 to 75 s each on 4 vCPUs (Intel Xeon).", "PBEsol+U relaxation (18 atoms, 75 k-points, spin-polarised, 5 steps): 7 s on 16 vCPUs (AMD EPYC).", "PBEsol+U single point with band energies, 2 runs (18 atoms, 192 k-points, spin-polarised): 18 s (bands at 23 k-points) and 48 s (bands at 48 k-points) on 16 vCPUs (Intel Xeon).", "PBEsol+U DFPT permittivity and Born charges with their ground state (18 atoms, 75 k-points, spin-polarised): 3.0 min on 16 vCPUs (Intel Xeon).", "phono3py and FourPhonon, phonon Boltzmann transport with three-phonon scattering and randomly sampled four-phonon processes, after a fit of force constants to given forces (18 atoms, 405 three-phonon q-points): 4.1 min on 16 vCPUs (AMD EPYC).", "Together these used 59 vCPU-hours."]}}